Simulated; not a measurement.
{"formula": "SnB4O7", "space_group": "Pmn2_1", "property": "point defect", "of": {"defect": "interstitial H"}, "method": {"name": "DD-RSH-CAM supercell at one k-point, with the atoms held where r²SCAN left them after a search in PBEsol, and corrected for its size", "program": "VASP 6.6.1, with our DFT code for the band gap and the permittivities, and pydefect 0.10.1 for the correction", "known_error": "Hydrogen's levels were 0.13 eV from measured ones on average in eight semiconductors, though in wide gaps it came out deep where a shallow state is also seen."}, "notes": ["Charges from +1 to −1 were calculated, in a supercell of 120 atoms whose images lie 9.6 Å apart. There, at one mean-value k-point, away from Γ, VASP relaxed twelve defect structures with PBEsol, and then, with r²SCAN, the best at each charge that the defect held. A relaxation stops, often at its first step in the second functional, once it is predicted to gain under 4 meV more in the first or 8 meV in the second, and that gain is counted. One that runs out of steps may have up to 50 meV left. The size correction (after Kumagai and Oba) uses a static permittivity of 13 to 27 by axis.", "VASP then ran DD-RSH-CAM on four of the defect's structures and on the perfect cell, with the atoms held. Those are the states that were stable in r²SCAN or might become so, and the hybrid hasn't tested any other charge. The valence-band top is the perfect cell's highest level, moved by r²SCAN's step from its k-point to the true top, and the gap of 5.9 eV is DD-RSH-CAM's by our DFT code. These values leave out spin–orbit coupling, which narrows the ground state's gap by 0.05 eV. DD-RSH-CAM's share of exact exchange falls from 100% at short range to 27% at long range, which is the inverse of the crystal's electronic permittivity, and is half way between at 0.3 Å.", "Only its likeliest places were calculated, so a lower one may have been missed. Only the nearest neighbours are listed, so longer bonds may be left out.", "In our tests on nine oxides of Zn, Cd or main-group metals, DD-RSH-CAM's gap was always wider than the measured one, by 0.7 eV on average. So this gap may be too wide, and levels may lie nearer one edge or both than is given.", "The remaining notes are on the crystal's structure and ground state.", "The measured crystal that matches it was made under high pressure, and may be only metastable at normal pressure.", "The gap in r²SCAN is typically 20 to 30% too narrow, by our tests."], "structure": {"cell": {"a": 10.872, "b": 4.451, "c": 4.237}, "sites": [["Sn", "2a", 0, 0.1705, 0], ["B", "4b", 0.1227, 0.6721, 0.445], ["B", "4b", 0.2489, 0.8238, 0.9143], ["O", "2a", 0, 0.768, 0.3361], ["O", "4b", 0.1382, 0.7273, 0.7744], ["O", "4b", 0.143, 0.3591, 0.3645], ["O", "4b", 0.2189, 0.8713, 0.2684]], "relaxed_in": "r²SCAN", "starting_structure": "a measured one from the Crystallography Open Database"}, "values": {"host_band_gap_eV": 5.89, "stable_charges": [1, -1], "transition_levels": [{"charges": "+1/-1", "above_valence_band_eV": 3.96, "below_conduction_band_eV": 1.93}]}, "ground_state": {"method": "r²SCAN", "program": "our DFT code", "energy_above_hull_meV_per_atom": 0, "magnetic_order": "none"}, "notes_on_the_results": {"notes": ["As the Fermi level rises through the gap, the defect's charge goes from +1 to −1. (+1/−1) lies 3.96 eV above the valence-band top and 1.93 eV below the conduction-band bottom. It takes more than one electron at once (negative U), and there the charge 0 lies 1.07 eV higher.", "Counting from the valence-band top, the study from r²SCAN's energies, in HSE06's gap of 4.8 eV, has (+1/−1) at 3.29 eV. That puts (+1/−1) 1.50 eV below HSE06's conduction-band bottom.", "At a charge of +1, it has 1 O at 1.00 Å, and one Sn atom has moved 0.7 Å away from it. At a charge of −1, it has 2 Sn at 1.84 to 1.98 Å and 3 O at 2.17 to 2.20 Å."]}, "run_times": {"this_property": ["Our DFT code, r²SCAN DFPT permittivity and Born charges with their ground state (24 atoms, 60 k-points, further k-points of its own for the field's response): 15 s on 16 vCPUs (AMD EPYC).", "Our DFT code, RPA@r²SCAN dielectric matrix at one q-point with its ground state (24 atoms, 4 k-points, 855 empty bands, 150 eV screening cutoff): 34 s on 16 vCPUs (Intel Xeon).", "Our DFT code, DD-RSH-CAM single point (24 atoms, 36 k-points): 76 s on 16 vCPUs (Intel Xeon).", "Our DFT code, DD-RSH-CAM's screened stand-in single point with band energies (24 atoms, 36 k-points, bands at 1 k-point): 75 s on 16 vCPUs (Intel Xeon).", "Our DFT code, r²SCAN single point (24 atoms, 60 k-points): 15 s on 4 vCPUs (AMD EPYC).", "Our DFT code, HSE06 single point with band energies (24 atoms, 36 k-points, bands at 1 k-point): 51 s on 16 vCPUs (AMD EPYC).", "Our DFT code, r²SCAN single point with band energies (24 atoms, 147 k-points, bands at 4 k-points): 25 s on 4 vCPUs (AMD EPYC).", "Our DFT code, r²SCAN DFPT Γ-point phonons, permittivity and Born charges with their ground state (24 atoms, 60 k-points, further k-points of its own for the field's response): 56 s on 16 vCPUs (AMD EPYC).", "pydefect, finite-size charge corrections, 18 runs: 2 to 4 s each on 4 vCPUs (AMD EPYC), summing to 44 s.", "Its runs, timed or not, include those on the perfect crystal, and the semilocal search for the defect's structures."]}}